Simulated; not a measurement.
{"formula": "AuSb(PO4)2", "space_group": "C2/m", "property": "phonon spectrum", "method": {"name": "harmonic phonons by finite displacements in r²SCAN", "program": "Our DFT code for the forces and phonopy 4.13 for the interpolation, with our own scripts for the force constants and sums", "known_error": "In our tests of r²SCAN, 11 of 136 crystals with a measured structure had an imaginary mode, and in 7 crystals whose lowest mode was at 20i to 73i cm⁻¹, VASP's lay within 9 cm⁻¹ of it."}, "notes": ["The force constants are from frozen waves at 6 distinct wavevectors, on a superlattice that is at least 9 Å across.", "The LO–TO splitting is from Born charges and ε∞ found by perturbation theory in our DFT code with r²SCAN.", "The optical frequencies at Γ are without the shift of the longitudinal modes.", "The zone's boundary is listed only where a wave doubles the cell.", "The dispersion's lines are in the reciprocal axes of the conventional cell, and run from Γ up to the wave that doubles the primitive cell. A point with * is interpolated, which is least sure for the lowest branches, and can make a real mode imaginary. At ζ = 0 the longitudinal modes have their shift for that direction. On a superlattice under 10 Å across, a low mode with * can be off by half or more, as one was in our test of HfVGe.", "A negative frequency is an imaginary one.", "Wavevectors q are in the reciprocal axes of the conventional cell.", "The values leave out spin–orbit coupling.", "The remaining notes are on the crystal's structure and ground state.", "In our tests on compounds of Rh, Ir, Pd, Pt or Au with oxygen or a halogen, the gap in r²SCAN was typically 30 to 50% narrower than HSE06's, which may itself be too wide.", "With spin–orbit coupling a gap in r²SCAN is usually too narrow, so it needn't be nearer the real one than the gap without."], "caution": "Some of these results are doubtful; see the notes after them.", "structure": {"cell": {"a": 8.319, "b": 5.212, "c": 8.458, "beta": 100.99}, "sites": [["Au", "2a", 0, 0, 0], ["Sb", "2c", 0, 0, 0.5], ["P", "4i", 0.3169, 0, 0.3076], ["O", "4i", 0.2174, 0, 0.4446], ["O", "4i", 0.2245, 0, 0.1393], ["O", "8j", 0.0688, 0.2614, 0.6654]], "relaxed_in": "r²SCAN", "starting_structure": "a calculated one from the Alexandria database"}, "values": {"has_imaginary_modes": true, "most_imaginary_frequency_cm-1": -87, "most_imaginary_at": "q = (1, 0, 0)", "highest_frequency_cm-1": 1291, "optical_frequencies_at_gamma_cm-1": [-79, 69, 76, 124, 137, 152, 175, 200, 238, 245, 265, 277, 307, 377, 393, 433, 440, 451, 471, 529, 532, 550, 578, 649, 650, 925, 958, 974, 999, 1049, 1061, 1211, 1282], "highest_longitudinal_frequency_at_gamma_cm-1": 1289, "frequencies_at_zone_boundary_cm-1": {"q = (1, 0, 0)": [-87, 26, 50, 75, 88, 122, 154, 172, 179, 187, 207, 238, 259, 287, 288, 311, 373, 395, 417, 421, 458, 463, 540, 546, 551, 588, 622, 678, 929, 976, 1017, 1026, 1042, 1133, 1221, 1249], "q = (1, 0, 1/2)": [-75, 47, 58, 84, 101, 121, 144, 153, 170, 196, 206, 242, 256, 282, 293, 309, 380, 391, 417, 439, 442, 463, 533, 550, 551, 589, 624, 678, 929, 976, 1018, 1028, 1042, 1133, 1222, 1245], "q = (0, 0, 1/2)": [-65, -7, 32, 55, 57, 88, 106, 107, 183, 192, 195, 217, 246, 269, 280, 303, 380, 403, 441, 444, 452, 471, 528, 532, 550, 579, 652, 664, 925, 958, 974, 999, 1061, 1070, 1276, 1285], "q = (1/2, 1/2, 1/2)": [-54, 50, 53, 98, 110, 133, 152, 189, 191, 222, 225, 241, 265, 271, 286, 293, 329, 393, 427, 428, 458, 468, 523, 554, 555, 596, 644, 650, 947, 990, 1003, 1018, 1042, 1134, 1218, 1252], "q = (1/2, 1/2, 0)": [-21, 47, 78, 93, 115, 130, 148, 160, 194, 214, 239, 246, 265, 275, 281, 302, 329, 393, 411, 445, 460, 463, 517, 558, 558, 593, 642, 652, 947, 990, 1000, 1026, 1038, 1146, 1221, 1246]}, "dispersion_cm-1": {"(ζ, 0, 0)": {"ζ = 0": [-79, 0, 0, 0, 69, 76, 123, 137, 152, 175, 200, 238, 248, 265, 277, 344, 377, 396, 433, 440, 468, 471, 529, 538, 550, 578, 650, 650, 925, 958, 974, 1047, 1061, 1087, 1250, 1282], "ζ = 1/2*": [-74, 42, 48, 65, 85, 110, 113, 131, 172, 204, 210, 215, 252, 275, 290, 323, 370, 395, 429, 433, 460, 468, 529, 544, 546, 587, 634, 671, 926, 976, 985, 1040, 1044, 1116, 1243, 1258], "ζ = 1": [-87, 26, 50, 75, 88, 122, 154, 172, 179, 187, 207, 238, 259, 287, 288, 311, 373, 395, 417, 421, 458, 463, 540, 546, 551, 588, 622, 678, 929, 976, 1017, 1026, 1042, 1133, 1221, 1249]}, "(0, ζ, 0)": {"ζ = 0": [-79, 0, 0, 0, 69, 76, 124, 137, 152, 175, 216, 238, 245, 265, 307, 327, 377, 393, 433, 451, 453, 471, 529, 533, 550, 579, 649, 650, 925, 958, 999, 1049, 1061, 1109, 1211, 1282], "ζ = 1/2*": [-59, 52, 55, 97, 119, 134, 168, 179, 203, 211, 217, 256, 256, 269, 277, 294, 368, 370, 416, 443, 449, 467, 519, 555, 560, 585, 632, 666, 970, 985, 993, 1030, 1036, 1139, 1214, 1251], "ζ = 1": [-87, 26, 50, 75, 88, 122, 154, 172, 179, 187, 207, 238, 259, 287, 288, 311, 373, 395, 417, 421, 458, 463, 540, 546, 551, 588, 622, 678, 929, 976, 1017, 1026, 1042, 1133, 1221, 1249]}, "(0, 0, ζ)": {"ζ = 0": [-79, 0, 0, 0, 69, 76, 123, 144, 152, 175, 200, 238, 247, 265, 277, 308, 377, 406, 433, 440, 460, 471, 529, 533, 550, 578, 650, 666, 925, 958, 974, 999, 1061, 1070, 1280, 1282], "ζ = 1/4*": [-74, 7, 19, 51, 64, 68, 114, 128, 168, 183, 199, 231, 241, 274, 274, 306, 378, 404, 437, 441, 457, 471, 528, 533, 550, 579, 651, 665, 925, 958, 974, 999, 1061, 1070, 1278, 1284], "ζ = 1/2": [-65, -7, 32, 55, 57, 88, 106, 107, 183, 192, 195, 217, 246, 269, 280, 303, 380, 403, 441, 444, 452, 471, 528, 532, 550, 579, 652, 664, 925, 958, 974, 999, 1061, 1070, 1276, 1285]}}, "density_of_states": {"bin_width_cm-1": 100, "percent_of_modes": [10, 13, 16, 7, 11, 11, 6, 0, 0, 7, 7, 2, 6], "percent_imaginary": 2.6}, "mean_frequency_cm-1": null, "zero_point_energy_meV_per_atom": null, "vibrational_entropy_J_per_K_mol_atoms": null, "isochoric_heat_capacity_J_per_K_mol_atoms": null}, "ground_state": {"method": "r²SCAN", "program": "our DFT code", "energy_above_hull_meV_per_atom": 30, "magnetic_order": "none"}, "notes_on_the_results": {"notes": ["There are imaginary modes at 6 of the 6 wavevectors that were calculated. The lowest calculated mode is 87i cm⁻¹ at the zone-boundary point q = (1, 0, 0). It has 98% of its kinetic energy on O. O moves furthest. So the crystal would distort at 0 K, unless zero-point motion prevents it. Heat can make such a structure stable, which harmonic phonons can't show.", "The sums over the modes don't count as values, since they need every mode to be real. With every imaginary mode, which is 2.6% of all, taken as a real one of the same size, the sums over the zone give a mean frequency of 482 cm⁻¹, a zero-point energy of 89.6 meV per atom, and at 298 K an entropy of 19.0 and a heat capacity of 16.4 J/(K·mol of atoms). The lowest gap in the spectrum runs from 472 to 516 cm⁻¹."]}, "run_times": {"this_property": ["Our DFT code, r²SCAN single point, 27 runs (12 atoms, 144 k-points): 17 to 30 s each on 4 vCPUs (AMD EPYC), summing to 12 min.", "Our DFT code, r²SCAN single point, 74 runs (24 atoms, 72 k-points): 11 to 28 s each on 16 vCPUs, summing to 21 min.", "Our DFT code, r²SCAN DFPT permittivity and Born charges with their ground state (12 atoms, 96 k-points, further k-points of its own for the field's response): 23 s on 16 vCPUs (AMD EPYC).", "phonopy, phonon spectrum and thermal properties from given force constants (12 atoms): 4 s on 4 vCPUs (AMD EPYC).", "phonopy, phonon density of states from given force constants (12 atoms): 3 s on 4 vCPUs (AMD EPYC).", "phonopy, phonon dispersion from given force constants (12 atoms): 2 s on 4 vCPUs (AMD EPYC).", "Together these used 6.6 vCPU-hours."]}}